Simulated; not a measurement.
{"formula": "TeSe2", "space_group": "R-3m", "property": "spin–orbit splittings at the band edges", "method": {"name": "r²SCAN with spin–orbit coupling", "program": "dft", "known_error": "In our tests on 11 semiconductors with no atom heavier than tellurium, r²SCAN's split-off energies were typically 5% under the measured ones (in Carrier and Wei, arXiv:cond-mat/0403409), while its gaps are usually too narrow, and its spin splittings have had only one test against measurement (Sakano et al., arXiv:1205.3005)."}, "notes": ["The bands, and so the gap, were made self-consistent with spin–orbit coupling, with no atom moved.", "The crystal has an inversion, which with time reversal keeps every level twofold, so no band's spins are split.", "Coordinates of k are in the reciprocal axes of the conventional cell."], "caution": "Some of these results are doubtful; see the notes after them.", "structure": {"cell": {"a": 3.92, "c": 20.69}, "sites": [["Te", "3a", 0, 0, 0], ["Se", "6c", 0, 0, 0.4141]], "relaxed_in": "r²SCAN+rVV10", "starting_structure": "a calculated one from the Open Quantum Materials Database"}, "values": {"r²SCAN_gap_without_the_coupling_eV": 0.25, "r²SCAN_gap_with_the_coupling_eV": 0.16, "valence_top_at": "near k = (0.08, 0.08, 1.5)", "conduction_bottom_at": "zone-boundary point k = (0, 0, 1.5)", "valence_spin_splitting_meV": 0, "valence_spin_splitting_coefficient_α_eV_Å": 0, "conduction_spin_splitting_meV": 0, "conduction_spin_splitting_coefficient_α_eV_Å": 0}, "ground_state": {"method": "r²SCAN+rVV10", "program": "dft", "energy_above_hull_meV_per_atom": 48, "magnetic_order": "none"}, "notes_on_the_results": {"notes": ["In so narrow a gap the coupling may have inverted the bands, which this calculation doesn't check.", "Without the coupling, the conduction edge at the zone-boundary point k = (0, 0, 1.5) has three levels within 1.04 eV. With it, the second pair of levels there lies 981 meV higher than the first, and the third 1.38 eV higher. The closest fit to one threefold level has a split-off energy of 685 meV. That doesn't count as a value, since levels so far apart may be unrelated, and fit by chance.", "Without the coupling, the valence edge isn't a threefold level that lies clear of the other bands, so it gets no split-off energy.", "The remaining notes are on the crystal's structure and ground state.", "The crystal lies 48 meV per atom above another structure of this formula, one from the Materials Project in space group C2, whose strongest bonds, judged by their lengths, form chains.", "In r²SCAN+rVV10, a gap as narrow as this crystal's is often half the real one, or less."]}, "run_times": {"this_property": ["r²SCAN single point, 2 runs (3 atoms): 4 s (108 k-points) and 6 s (500 k-points) on 4 vCPUs (AMD EPYC).", "r²SCAN single point with band energies, 3 runs (3 atoms, 256 k-points): from 8 s (bands at 156 k-points) to 13 s (bands at 37 k-points) on 4 vCPUs, summing to 30 s.", "r²SCAN+SOC single point with band energies (3 atoms, 196 k-points, with a search for the band edges over many further k-points): 24 s on 4 vCPUs (Intel Xeon).", "Together these used 4.3 vCPU-minutes."]}}